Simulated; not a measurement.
{"formula": "CaRh3O6", "space_group": "P2_1/m", "property": "refractive index and optical absorption", "method": {"name": "r²SCAN by independent particles, moved to HSE06's gap, without excitons, local fields, phonons or spin–orbit coupling", "program": "dft", "known_error": "We have no test on magnets, and in our tests on 54 other crystals with direct gaps over 1.2 eV, it missed the refractive index measured below the gap by 3% on average."}, "notes": ["The onsets share the error of HSE06's gap. We have no test on such magnets, and in our tests on 44 magnetic insulators of 3d metals HSE06 missed the measured gap by 0.7 eV on average.", "Coordinates of k are in the reciprocal axes of the conventional cell.", "The remaining notes are on the crystal's structure and ground state.", "r²SCAN can choose the wrong magnetic order, or give one to a crystal that really has none."], "caution": "Some of these results are doubtful; see the notes after them.", "structure": {"cell": {"a": 8.793, "b": 3.093, "c": 8.95, "beta": 114.5}, "sites": [["Ca", "2e", 0.1257, 0.25, 0.389], ["Rh", "2e", 0.2498, 0.25, 0.7629], ["Rh", "2e", 0.4527, 0.25, 0.339], ["Rh", "2e", 0.8545, 0.25, 0.0015], ["O", "2e", 0.0475, 0.25, 0.8224], ["O", "2e", 0.2316, 0.25, 0.1507], ["O", "2e", 0.4494, 0.25, 0.7245], ["O", "2e", 0.6438, 0.25, 0.5732], ["O", "2e", 0.6764, 0.25, 0.0789], ["O", "2e", 0.8535, 0.25, 0.3982]], "relaxed_in": "r²SCAN", "starting_structure": "a calculated one from the Alexandria database"}, "values": {"refractive_index_at_long_wavelengths": 3.15, "electronic_permittivity": 9.91, "refractive_index_at_589_nm": 3.18, "refractive_index_at_589_nm_by_polarisation": {"along a": 2.98, "perpendicular to the ab plane": 3.05, "along b": 3.5}, "birefringence_at_long_wavelengths": 0.537, "birefringence_at_589_nm": 0.519, "abbe_number": null, "onset_of_direct_absorption_at_1_per_μm_eV": 1.4, "onset_above_band_gap_eV": 0.09, "onset_of_direct_absorption_at_10_per_μm_eV": 1.42, "direct_absorption_at_589_nm_per_μm": 5.9, "efficiency_of_an_ideal_solar_cell_0.5_μm_thick_by_direct_absorption_percent": 30.5}, "ground_state": {"method": "r²SCAN", "program": "dft", "energy_above_hull_meV_per_atom": 84, "magnetic_order": "antiferromagnetic"}, "notes_on_the_results": {"notes": ["Every transition is moved up by 0.96 eV, which makes the least direct gap 1.40 eV, as in HSE06. The band gap in HSE06 is 1.31 eV, and without phonons nothing is absorbed between the two.", "The transition across r²SCAN's least direct gap, at a point near k = (0, 0.2, 0), is weak: its Kane energy 2|p|²/m is 0.01 eV, as a mean over polarisations. No transition at that point up to 3.0 eV higher has a mean Kane energy of 1 eV. But absorption is strong just above that gap, so the transition across the least direct gap doesn't describe the edge.", "Up to 8 eV, the mean ε₂, smoothed by 0.1 eV, has 5 peaks, of which the lowest in energy and the most prominent are 6.9 at 1.8 eV, 8.9 at 2.6 eV, 7.6 at 4.5 eV and 8.0 at 6.3 eV.", "Light of 589 nm lies above the direct gap, so the index there is the real part of a complex one, which we haven't tested and which can change fast with the wavelength. The mean index rises by 0.4201 from 656 to 486 nm, for an Abbe number of 5.2, which doesn't count, since the crystal absorbs at or near those wavelengths.", "Sunlight (AM1.5G) offers 35.6 mA/cm² above the band gap of 1.31 eV, of which a film 500 nm thick on a mirror, with no reflection at its front, absorbs 32.7 by direct transitions. With only the radiative loss of a perfect absorber with that gap, a film's efficiency would be 30.5%. That is as uncertain as the absorption near the edge.", "The shift exceeds the gap that it corrects, so the strength of the absorption near the edge is uncertain. Where that absorption is strong, the index is uncertain too, even at long wavelengths. In a magnet one shift for all transitions is crude, and those within an ion's own shell, which colour many such crystals, are missing.", "HSE06 can hold up moments and open a false gap in a compound of a 4d or 5d metal that is really a metal, as many ruthenates and molybdates are.", "The remaining notes are on the crystal's structure and ground state.", "The crystal lies 84 meV per atom above another structure of this formula, one built by analogy with a form of CaMn₃O₆, in space group P2_1/c.", "In r²SCAN, a gap as narrow as this crystal's is often half the real one, or less."]}, "run_times": {"this_property": ["HSE06 single point with band energies (20 atoms, 48 k-points, bands at 6 k-points, spin-polarised): 2.0 min on 16 vCPUs (Intel Xeon).", "r²SCAN single point with independent-particle optics (20 atoms, 168 k-points, 84-point k-mesh for the optics, 189 bands, k·p interpolation between the k-points, spin-polarised): 1.7 min on 16 vCPUs (Intel Xeon).", "r²SCAN single point with independent-particle optics (20 atoms, 168 k-points, 1 k-point for the optics, 63 empty bands, spin-polarised): 49 s on 16 vCPUs (AMD EPYC).", "Together these used 73 vCPU-minutes."]}}